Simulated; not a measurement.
{"formula": "SnS2", "space_group": "Fd-3m", "property": "point defect", "of": {"defect": "interstitial Sn"}, "method": {"name": "DD-RSH-CAM supercell at one k-point, with the atoms held where r²SCAN left them after a search in PBEsol, and corrected for its size", "program": "VASP 6.6.1, with our DFT code for the band gap and the permittivities, and pydefect 0.10.1 for the correction", "known_error": "This sort of defect wasn't checked systematically, but donors' levels deeper than 0.1 eV were 0.4 eV from measured ones on average, and anion vacancies' 0.2 eV."}, "notes": ["The remaining notes are on the crystal's structure and ground state.", "The gap in r²SCAN is typically 20 to 30% too narrow, by our tests."], "caution": "Some of these results are doubtful; see the notes after them.", "values": {"stable_charges": null, "transition_levels": null}, "structure": {"origin_choice": 2, "cell": {"a": 10.44}, "sites": [["Sn", "16c", 0, 0, 0], ["S", "32e", 0.2469, 0.2469, 0.2469]], "relaxed_in": "r²SCAN", "starting_structure": "a calculated one from the Materials Project"}, "ground_state": {"method": "r²SCAN", "program": "our DFT code", "energy_above_hull_meV_per_atom": 0, "magnetic_order": "none"}, "notes_on_the_results": {"notes": ["Charges from +4 to 0 were calculated, in a supercell of 48 atoms whose images lie 10.4 Å apart. There, at one mean-value k-point, away from Γ, VASP relaxed 23 defect structures with PBEsol, and then, with r²SCAN, the best at each charge that the defect held. A relaxation stops, often at its first step in the second functional, once it is predicted to gain under 4 meV more in the first or 8 meV in the second, and that gain is counted. One that runs out of steps may have up to 50 meV left. The size correction (after Kumagai and Oba) uses a static permittivity of 12.6.", "VASP then ran DD-RSH-CAM on five of the defect's structures and on the perfect cell, with the atoms held. Those are the states that were stable in r²SCAN or might become so, and the hybrid hasn't tested any other charge. The valence-band top is the perfect cell's highest level, moved by r²SCAN's step from its k-point to the true top, and the gap of 2.5 eV is DD-RSH-CAM's by our DFT code. These values leave out spin–orbit coupling, which hardly changes the ground state's gap. DD-RSH-CAM's share of exact exchange falls from 100% at short range to 16% at long range, which is the inverse of the crystal's electronic permittivity, and is half way between at 0.4 Å.", "Its levels in DD-RSH-CAM aren't settled, since at a charge of 0 a carrier has a wide orbital, which in so small a cell gains up to 0.3 eV too much by exchange with itself.", "Counting from the valence-band top, the study from r²SCAN's energies, in HSE06's gap of 2.1 eV, has (+4/+2) at 0.75 eV; (+2/+1) not settled; (+1/0) not settled. That puts (+4/+2) 1.33 eV below HSE06's conduction-band bottom. Not all of that study's levels are settled.", "These further numbers aren't settled. By DD-RSH-CAM's own states, at +4, +3, +2 and 0, (+4/+2) lies 1.06 eV above the valence-band top, the metastable (+4/+3) lies 1.17 eV below the conduction-band bottom and (+2/0) lies 0.15 eV below the conduction-band bottom. The energy of so spread an electron depends on the cell. At its one k-point, the perfect crystal's lowest empty level lies 0.42 eV above the conduction-band bottom, and the electron gains up to 0.27 eV by exchange with itself.", "Another form of this crystal is 4 meV per atom lower, so this one may be unstable to a distortion that this supercell can't hold."]}, "run_times": {"this_property": ["Our DFT code, r²SCAN DFPT permittivity and Born charges with their ground state (12 atoms, 4×4×4 k-mesh, further k-points of its own for the field's response): 22 s on 4 vCPUs (AMD EPYC 9R45).", "Our DFT code, RPA@r²SCAN dielectric matrix at one q-point with its ground state (12 atoms, 4 k-points, 1,187 empty bands, 150 eV screening cutoff): 24 s on 16 vCPUs (AMD EPYC).", "Our DFT code, DD-RSH-CAM single point (12 atoms, 3×3×3 k-mesh): 17 s on 16 vCPUs (AMD EPYC).", "Our DFT code, DD-RSH-CAM's screened stand-in single point with band energies (12 atoms, 3×3×3 k-mesh, bands at 1 k-point): 29 s on 16 vCPUs (AMD EPYC).", "Our DFT code, HSE06 single point (12 atoms, 3×3×3 k-mesh): 15 s on 16 vCPUs (AMD EPYC).", "Our DFT code, HSE06 single point with band energies (12 atoms, 3×3×3 k-mesh, bands at 1 k-point): 16 s on 16 vCPUs (AMD EPYC).", "Our DFT code, r²SCAN single point with band energies (12 atoms, 4×4×4 k-mesh, bands at 4 k-points): 7 s on 4 vCPUs (Intel Xeon 6975P-C).", "Our DFT code, r²SCAN DFPT Γ-point phonons, permittivity and Born charges with their ground state (12 atoms, 4×4×4 k-mesh, further k-points of its own for the field's response): 62 s on 4 vCPUs (Intel Xeon 6975P-C).", "pydefect, finite-size charge corrections, 27 runs: 2 to 3 s each on 4 vCPUs, summing to 58 s.", "Its runs, timed or not, include those on the perfect crystal, and the semilocal search for the defect's structures."]}}